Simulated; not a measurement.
{"formula": "Y2CoIr4P3", "space_group": "P-4m2", "property": "plasma frequency and Fermi velocity", "method": {"name": "r²SCAN", "program": "The DFT code and BoltzTraP2 26.3.1", "known_error": "In our tests on 28 metals, its plasma frequencies missed the measured ones by 13% in the median and were mostly too high, most of all in the magnets Fe and FeSn, at 1.7 and 2.6 times the measured."}, "notes": ["BoltzTraP2 interpolated the bands from 180 irreducible k-points. The sums over the Fermi surface are at 300 K, without spin–orbit coupling. The plasma frequency is Drude's, unscreened. All electrons are taken to have one mean free path λ, which isn't calculated. Correlations that make electrons heavier are left out.", "These are the figures of the magnetic order that is given, and can change much with that order.", "The remaining notes are on the crystal's structure and ground state.", "r²SCAN puts the magnetic metals Cr, Fe and Co too low in energy beside many of their compounds, so one that has been made can seem unstable, most of all where that element is among its competing phases.", "r²SCAN can give a metal moments that are too large, or that the real one lacks, and can choose the wrong order."], "caution": "The crystal's structure or ground state is in some doubt; see the notes after the results.", "structure": {"cell": {"a": 4.032, "c": 9.804}, "sites": [["Y", "2g", 0, 0.5, 0.2458], ["Co", "1a", 0, 0, 0], ["Ir", "1c", 0.5, 0.5, 0.5], ["Ir", "1d", 0, 0, 0.5], ["Ir", "2g", 0, 0.5, 0.8699], ["P", "1b", 0.5, 0.5, 0], ["P", "2g", 0, 0.5, 0.6385]], "relaxed_in": "r²SCAN", "starting_structure": "a calculated one from the Alexandria database"}, "values": {"plasma_frequency_eV": 2.45, "rms_fermi_velocity_1e5_m_per_s": 3.14, "resistivity_times_mean_free_path_1e-16_ohm_m2": 29.8, "lowest_plasma_frequency_eV": 0.61, "highest_plasma_frequency_eV": 2.97, "resistivity_times_mean_free_path_along_best_axis_1e-16_ohm_m2": 20.4, "resistivity_times_mean_free_path_along_worst_axis_1e-16_ohm_m2": 400}, "ground_state": {"method": "r²SCAN", "program": "dft", "energy_above_hull_meV_per_atom": 66, "magnetic_order": "antiferromagnetic", "kind_of_order_is_decided_in_this_method": false}, "notes_on_the_results": {"notes": ["The plasma frequency is 2.97 eV in the ab plane and 0.61 along c, with a root mean square of 2.45. On their own k-mesh, these sums have 0.37 states per eV and atom at the Fermi level.", "The resistivity times λ is 20.4 × 10⁻¹⁶ Ω m² in the ab plane and 400 along c, with a harmonic mean of 29.8.", "The remaining notes are on the crystal's structure and ground state.", "The magnetic order is undecided, since the lowest states are too close to rank with confidence."]}, "run_times": {"this_property": ["r²SCAN single point with band energies, 5 runs (20 atoms, 288 k-points, spin-polarised): from 61 s (bands at 40 k-points) to 3.2 min (bands at 320 k-points) on 16 vCPUs (AMD EPYC), summing to 9.6 min.", "BoltzTraP2, band interpolation and Boltzmann transport, 3 runs (20 atoms, 18 bands): from 3 s (40 irreducible k-points) to 4 s (180 irreducible k-points) on 4 vCPUs (Intel Xeon), summing to 10 s.", "Together these used 2.6 vCPU-hours."]}}